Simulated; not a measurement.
{"formula": "Li2MoO4", "space_group": "R-3", "property": "sound speeds, the Debye temperature, and rough estimates of the thermal conductivity", "method": {"name": "Christoffel's equation for sound, starting from the crystal as relaxed in PBE+U (U = 4.38 eV on Mo)", "program": "dft", "run_in": "PBE+U", "by_quantity": ["Debye temperature, longitudinal speed of sound, transverse speed of sound: PBE+U, from the elastic constants"], "in_general": "The elastic constants, from strained cells in the ground state's own method, give the speeds and the Debye temperature. Cahill's model gives the conductivity of a glass, and Slack's formula a rough one for the crystal, with no scattering calculated and the anharmonicity guessed from Poisson's ratio. In our test on 51 measured crystals, with r²SCAN's elastic constants, Slack's was typically off by a factor of 2.6, either way. The ground state's own program gives the stresses. Our own scripts fit the elastic constants to them, and apply the published formulas."}, "caution": "Some of these results are doubtful; see the notes after them.", "values": {"longitudinal_sound_speed_of_a_polycrystal_in_km/s": 4.77, "shear_sound_speed_of_a_polycrystal_in_km/s": 2.49, "Debye_mean_of_the_sound_speeds_in_km/s": 2.77, "highest_sound_speed_in_any_direction_in_km/s": 5.38, "lowest_sound_speed_in_any_direction_in_km/s": 2.29, "acoustic_impedance_of_a_polycrystal_in_MRayl": 14.0, "Debye_temperature_from_the_elastic_constants_in_K": 341, "least_lattice_thermal_conductivity_at_300_K_by_Cahill's_model_in_W/(m_K)": 0.85, "lattice_thermal_conductivity_at_300_K_by_Slack's_formula_in_W/(m_K)": 0.6}, "structure": {"cell": {"a": 14.522, "c": 9.677}, "sites": [["Li", "18f", 0.0173, 0.2107, 0.4142], ["Li", "18f", 0.0201, 0.2125, 0.085], ["Mo", "18f", 0.0166, 0.2124, 0.7497], ["O", "18f", 0.0013, 0.3265, 0.7487], ["O", "18f", 0.0843, 0.2107, 0.5972], ["O", "18f", 0.0855, 0.212, 0.902], ["O", "18f", 0.0976, 0.2101, 0.2496]], "relaxed_in": "PBE+U (U = 4.38 eV on Mo)", "starting_structure": "a measured one from the Crystallography Open Database"}, "notes_on_the_results": {"notes": ["Sound, from the elastic constants by the DFT code's PBE+U: in a polycrystal 4.77 km/s lengthwise and 2.49 in shear, from a bulk modulus of 42.4 GPa, a shear modulus of 18.3 GPa and a density of 2.94 g/cm³. Its acoustic impedance is 14.0 MRayl.", "The three waves' speeds in km/s are 4.74, 2.39 and 2.29 along a; 5.38, 2.39 and 2.39 along c. Over all directions they range from 2.29 to 5.38.", "Debye temperature: 341 K, from a mean speed of 2.77 km/s, which is over the single crystal's directions and weights the slowest waves most.", "Cahill's model gives 0.85 W/(m K) at 300 K for the conductivity that its lattice would have as a glass, which is roughly the least that it could have.", "Slack's formula gives 0.59 W/(m K) at 300 K, for 42 atoms in the primitive cell and a Grüneisen parameter of 1.85, which is only guessed from Poisson's ratio, 0.31. No scattering of phonons was calculated. That is under the value for a glass, so one of the two estimates has failed here."]}, "run_times": {"this_calculation": ["PBE+U relaxation in a fixed cell for the elastic constants, 5 runs (42 atoms, 28 k-points): from 9 s (3 steps) to 39 s (5 steps) on 16 vCPUs, summing to 2.1 min."]}}